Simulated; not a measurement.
{"formula": "Cs2YbMgBi2", "space_group": "P-4m2", "property": "refractive index and optical absorption", "method": {"name": "r²SCAN+rVV10 by independent particles, moved to HSE06's gap, without excitons, local fields, phonons or spin–orbit coupling", "program": "dft"}, "notes": ["The remaining notes are on the crystal's structure and ground state.", "r²SCAN binds trivalent Yb too weakly, by about 0.6 eV for each Yb atom beyond its usual error, and divalent YbCl₂ by 0.4, in our tests against measurement.", "r²SCAN puts ytterbium's filled 4f states too high, so the real gap may be much wider than r²SCAN's.", "With spin–orbit coupling a gap in r²SCAN+rVV10 is usually too narrow, so it needn't be nearer the real one than the gap without."], "caution": "Some of these results are doubtful; see the notes after them.", "values": {"refractive_index_at_589_nm": null, "onset_of_direct_absorption_at_1_per_μm_eV": null}, "structure": {"cell": {"a": 5.189, "c": 9.017}, "sites": [["Cs", "2g", 0, 0.5, 0.3605], ["Yb", "1a", 0, 0, 0], ["Mg", "1b", 0.5, 0.5, 0], ["Bi", "2g", 0, 0.5, 0.8102]], "relaxed_in": "r²SCAN+rVV10", "starting_structure": "a calculated one from the Open Quantum Materials Database"}, "ground_state": {"method": "r²SCAN+rVV10", "program": "dft", "energy_above_hull_meV_per_atom": 0, "magnetic_order": "none"}, "notes_on_the_results": {"notes": ["The unshifted direct gap is under 0.15 eV. The dipoles grow as one over that gap, and a shift doesn't shrink them, so the absorption near the edge can be far too high. So none of the figures in these notes is given as a value.", "Optical spectrum by independent particles, in the DFT code with r²SCAN+rVV10, without excitons, local fields, phonons or spin–orbit coupling. Every transition is moved up by 1.07 eV, which makes the least direct gap 1.22 eV, as in HSE06. The band gap in HSE06 is 1.17 eV, and without phonons nothing is absorbed between the two.", "The transition across r²SCAN+rVV10's least direct gap, at Γ, is weak: its Kane energy 2|p|²/m is 0.02 eV, as a mean over polarisations (0.02 across c and 0.03 along c). That is summed over the 5 transitions within about 0.03 eV of the lowest. The first one at that point whose mean Kane energy is 1 eV or more lies 1.55 eV higher.", "Averaged over polarisations, absorption reaches 1 per μm (10⁴ cm⁻¹) at 1.23 eV, which is 0.06 eV above the band gap of 1.17 eV, and 10 per μm at 1.51 eV. At 589 nm (2.10 eV) it is 13 per μm.", "Up to 8 eV, the mean ε₂, smoothed by 0.1 eV, has peaks of 3.3 at 2.0 eV and 14 at 4.5 eV.", "With the ions held, the mean permittivity is 7.44 in the static limit, for a long-wave index of 2.73 and a birefringence of 0.106. At 589 nm the mean refractive index is 2.69 (2.69 across c and 2.70 along c), with a birefringence of 0.007. That photon's energy lies above the direct gap, so the index there is the real part of a complex one, and can change fast with the wavelength. The mean index doesn't rise from 656 nm to 486, where it is 2.98 and 2.73, so it has no Abbe number.", "Sunlight (AM1.5G) offers 41.5 mA/cm² above the band gap of 1.17 eV, of which a film 500 nm thick on a mirror, with no reflection at its front, absorbs 36.8. With only the radiative loss of a perfect absorber with that gap, the film's efficiency would be 29.5%.", "The shift exceeds the gap that it corrects, so the strength of the absorption near the edge is uncertain. With Bi, spin–orbit coupling could lower the edge by anything from almost nothing to about 1.2 eV, and no value from this spectrum is corrected for that. If p, d or f levels of Bi form a band edge, spin–orbit coupling mixes them, which can brighten a weak or forbidden transition, though not one that parity forbids. r²SCAN+rVV10 misplaces the f levels of Yb, so the transitions from or to them are unreliable.", "The remaining notes are on the crystal's structure and ground state.", "Spin–orbit coupling takes the ground state's density of states at the Fermi level from 0.00 to 2.40 per eV per atom."], "on_the_method": {"known_error": "Our tests don't cover a spectrum that fails its checks."}}, "run_times": {"this_property": ["HSE06 single point with band energies (6 atoms, 64 k-points, bands at 2 k-points): 70 s on 16 vCPUs (Intel Xeon).", "r²SCAN+rVV10 single point with independent-particle optics (6 atoms, 128 k-points, 87 bands, k·p interpolation between the k-points): 56 s on 4 vCPUs (Intel Xeon).", "r²SCAN+rVV10 single point with independent-particle optics (6 atoms, 128 k-points, 1 k-point for the optics, 15 empty bands): 40 s on 4 vCPUs (Intel Xeon).", "Together these used 25 vCPU-minutes."]}}